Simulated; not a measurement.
{"formula": "RbCrMo2O8", "space_group": "P-3m1", "property": "magnetic ordering temperature, exchange couplings and magnons", "method": {"name": "r²SCAN+U (U = 1 eV on Cr and 2.7 eV on Mo) fit to collinear orders' energies, with a classical Monte Carlo", "program": "The DFT code and UppASD 6.0.2", "known_error": "On oxides and fluorides with a U it was mostly too low, and came within a quarter of the measured ordering temperature for 7 of 9 in our first test but only 1 of 11 in a second, where it gave 0.1 to 2 times the measured one, and it was far too high for a ferromagnetic iodide."}, "notes": ["These values belong to the calculated collinear order, which may well not be the real one, and another order would have others.", "The couplings are from the energies of collinear orders, with the relaxed crystal held. 6 runs were made, in cells of up to 24 atoms. The k-meshes have 24 to 36 points.", "They are fitted to E = −Σ J e·e over pairs of unit vectors, so a positive J favours parallel spins. There are 3 couplings, out to 9.4 Å, which take in those of longer bonds. They have as many terms as there are energies, so nothing tests the fit.", "The model leaves out anisotropy, which can hold a collinear order against a small gain.", "The Curie–Weiss temperature is much rougher than an ordering temperature, and can have the wrong sign where couplings compete.", "A coupling's neighbours are the number of such pairs that an atom of its first site has, on average.", "With the same couplings, quantum spins S would have mean-field and Curie–Weiss temperatures (S + 1)/S times as large as these classical ones.", "With a U the couplings and magnons may still be too strong. Classical spins order too low, which can hide that in the temperature.", "The remaining notes are on the crystal's structure and ground state.", "In our tests on oxides, the gap in r²SCAN with a U missed measured ones by 0.5 eV on average, and was about as often too wide as too narrow.", "r²SCAN+U can choose the wrong magnetic order, or give one to a crystal that really has none."], "caution": "Some of these results are doubtful; see the notes after them.", "structure": {"cell": {"a": 5.664, "c": 7.447}, "sites": [["Rb", "1a", 0, 0, 0], ["Cr", "1b", 0, 0, 0.5], ["Mo", "2d", "1/3", "2/3", 0.2709], ["O", "2d", "1/3", "2/3", 0.0395], ["O", "6i", 0.161, 0.839, 0.3447]], "relaxed_in": "r²SCAN+U (U = 1 eV on Cr and 2.7 eV on Mo)", "starting_structure": "a calculated one from the Open Quantum Materials Database"}, "values": {"neel_temperature_K": null, "mean_field_temperature_K": null, "curie_weiss_temperature_K": -12, "model_keeps_the_order": false, "magnon_bandwidth_meV": null, "mean_spins_with_what_they_induce_μB": {"Cr": 3.0}, "chief_couplings": [{"pair": "Cr–Cr", "distance_Å": 5.66, "neighbours": 6, "spins": "67% opposed", "J_meV": -0.51}, {"pair": "Cr–Cr", "distance_Å": 7.45, "neighbours": 2, "spins": "opposed", "J_meV": -0.03}, {"pair": "Cr–Cr", "distance_Å": 9.36, "neighbours": 12, "spins": "33% opposed", "J_meV": 0.0}]}, "ground_state": {"method": "r²SCAN+U", "program": "dft", "energy_above_hull_meV_per_atom": 0, "magnetic_order": "antiferromagnetic"}, "notes_on_the_results": {"notes": ["All of one atom's couplings add up to: Cr +1.09 meV. In such a sum each counts as positive where it favours this order. In the model, parallel spins lie 2.1 meV per spin above this order, with the structure held.", "Cooled in UppASD, the model ends in a spiral or canted state, 0.26 meV per spin below this order. That gain is 32.0% of the cooled state's energy. In that state the Cr–Cr pairs at 5.66 Å that are parallel in this order have a mean cosine of −0.50, and the Cr–Cr pairs at 5.66 Å that are opposed in this order have a mean cosine of −0.50.", "In a classical Monte Carlo (UppASD) the cooled state orders at 2.6 K, against 6.2 K in mean field. Since that state isn't the collinear order that was calculated, neither of its temperatures is given as a value."]}, "run_times": {"this_property": ["r²SCAN+U single point, 6 runs (24 atoms, spin-polarised): from 12 s (36 k-points) to 41 s (24 k-points) on 4 vCPUs, summing to 2.7 min.", "UppASD, classical Heisenberg Monte Carlo temperature scan with the model's ground state (2 spins and 20 couplings per cell, supercells of some thousands of spins): 27 s on 16 vCPUs (Intel Xeon).", "Together these used 18 vCPU-minutes."]}}